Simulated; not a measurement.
{"formula": "Rh2As", "space_group": "Pnma", "property": "electron–phonon coupling and superconductivity", "method": {"name": "An attempt at harmonic phonons and their coupling to the electrons by linear response in r²SCAN, without spin–orbit coupling", "program": "dft", "known_error": "In our tests, several metals that have been made had an imaginary phonon in PBEsol, and of the 48 that didn't, three had one in r²SCAN."}, "notes": ["The remaining notes are on the crystal's structure and ground state.", "A real form can lie above another if it is made at high pressure or temperature. DFT can also misrank two forms, as r²SCAN puts rutile above anatase, and hcp Co above bcc."], "values": {"electron_phonon_coupling_lambda": null, "superconducting_temperature_K": null}, "structure": {"cell": {"a": 5.928, "b": 3.938, "c": 7.374}, "sites": [["Rh", "4c", 0.0328, 0.25, 0.1712], ["Rh", "4c", 0.1444, 0.25, 0.5708], ["As", "4c", 0.2401, 0.25, 0.8847]], "relaxed_in": "r²SCAN", "starting_structure": "a calculated one from the Materials Project"}, "ground_state": {"method": "r²SCAN", "program": "dft", "energy_above_hull_meV_per_atom": 109, "magnetic_order": "none"}, "notes_on_the_results": {"notes": ["No value is given. Its phonons are real at the calculated wavevectors but come out imaginary between them, as they do in a crystal that is nearly unstable, or on a mesh that is too coarse. One such is 0.5i meV, which may be a real instability or the interpolation's fault. There were 2 runs, in which the phonons' mesh, the k-points and the Fermi surface's mesh stood for supercells of the following widths. At 12, 35 and 95 Å, some phonons came out imaginary between the calculated wavevectors. At 14, 28 and 111 Å, the same happened. No larger mesh was tried, by our limits on a calculation's memory and time.", "The remaining notes are on the crystal's structure and ground state.", "The crystal lies 109 meV per atom above another structure of this formula, one from the Materials Project in space group Fm-3m."]}, "run_times": {"this_property": ["r²SCAN single point (12 atoms, 48 k-points): 13 s on 4 vCPUs (Intel Xeon).", "r²SCAN single point (12 atoms, 540 k-points): 6 s on 16 vCPUs (AMD EPYC).", "r²SCAN relaxation (12 atoms, 224 k-points, 2 steps): 7 s on 16 vCPUs (Intel Xeon).", "r²SCAN DFPT electron–phonon coupling with its ground state, Boltzmann resistivity and Eliashberg equations, completed despite an imaginary phonon, 2 runs (12 atoms): 41 min (324 k-points, 12-point q-mesh, 6,144-point fine k- and q-mesh) and 71 min (144 k-points, 18-point q-mesh, 9,216-point fine k- and q-mesh) on 60 vCPUs (Intel Xeon).", "Together these used 112 vCPU-hours."]}}